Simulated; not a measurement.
{"formula": "Sr2GeSb2", "space_group": "P2_1/c", "property": "electric field gradients and quadrupole couplings", "method": {"name": "r²SCAN+rVV10", "program": "dft", "known_error": "In our tests on 74 crystals, 83 quadrupole couplings of various elements lay typically 10% from the measured ones, and within 25% four times in five, though small ones can be far off."}, "notes": ["The gradients are for atoms at rest. Vzz is the tensor's principal value of largest size. A coupling is the size of eQVzz/h, for the isotope's tabulated quadrupole moment Q (Stone, IAEA, INDC(NDS)-0833, 2021). A site's number counts its element's sites in the structure's order.", "Spin–orbit coupling is left out, which can move the gradients at and beside Sb. In our tests it moved some heavy elements' by next to nothing, and Bi's in Bi₂Se₃ by over half."], "caution": "Some of these results are doubtful; see the notes after them.", "values": {"sites": {"Sr1": {"Vzz_1e21_V_per_m2": 1.01, "asymmetry": 0.58, "isotope": "87Sr", "quadrupole_coupling_size_MHz": 7.45, "highest_NQR_line_MHz": 1.21}, "Sr2": {"Vzz_1e21_V_per_m2": -1.65, "asymmetry": 0.84, "isotope": "87Sr", "quadrupole_coupling_size_MHz": 12.2, "highest_NQR_line_MHz": 1.91}, "Ge": {"Vzz_1e21_V_per_m2": 9.43, "asymmetry": 0.67, "isotope": "73Ge", "quadrupole_coupling_size_MHz": 44.7, "highest_NQR_line_MHz": 7.17}, "Sb1": {"Vzz_1e21_V_per_m2": 34.1, "asymmetry": 0.28, "Vzz_axis": "towards a neighbouring Ge", "isotope": "121Sb", "quadrupole_coupling_size_MHz": 447, "highest_NQR_line_MHz": 132}, "Sb2": {"Vzz_1e21_V_per_m2": 30.7, "asymmetry": 0.25, "Vzz_axis": "towards a neighbouring Ge", "isotope": "121Sb", "quadrupole_coupling_size_MHz": 404, "highest_NQR_line_MHz": 120}}}, "structure": {"cell": {"a": 8.881, "b": 9.68, "c": 7.779, "beta": 105.75}, "sites": [["Sr", "4e", -0.0115, 0.1348, 0.2439], ["Sr", "4e", 0.4838, 0.6622, 0.1116], ["Ge", "4e", 0.3661, 0.0411, 0.9813], ["Sb", "4e", 0.2356, 0.6045, 0.6838], ["Sb", "4e", 0.243, 0.1142, 0.6519]], "relaxed_in": "r²SCAN+rVV10", "starting_structure": "a guess, made by putting other elements into a known structure and scaling its cell"}, "ground_state": {"method": "r²SCAN+rVV10", "program": "dft", "energy_above_hull_meV_per_atom": 36, "magnetic_order": "none"}, "notes_on_the_results": {"notes": ["By Löwdin's projections, Sb1's p orbital along the axis of Vzz holds 0.98 electrons, and the two across it 1.40 each on average; Sb2's p orbital along the axis of Vzz holds 0.98 electrons, and the two across it 1.37 each on average. These counts move charge from anions to cations, so they compare only between sites with like neighbours, and to about 0.03 electron. In our tests such counts followed large changes of a gradient, but not always those of about 10%.", "Where the asymmetry is near 1, Vzz's sign and axis say little.", "The remaining notes are on the crystal's structure and ground state.", "In r²SCAN+rVV10, a gap as narrow as this crystal's is often half the real one, or less."]}, "run_times": {"this_property": ["r²SCAN+rVV10 single point with electric field gradients (20 atoms, 72 k-points): 22 s on 16 vCPUs (AMD EPYC).", "r²SCAN+rVV10 single point (20 atoms, 72 k-points): 39 s on 16 vCPUs (AMD EPYC).", "Together these used 16 vCPU-minutes."]}}